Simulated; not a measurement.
{"formula": "MgSnAsP", "space_group": "I2_12_12_1", "property": "infrared spectrum", "method": {"name": "r²SCAN+rVV10, from the harmonic vibrations at Γ and the Born charges, with the response to a field in r²SCAN", "program": "dft", "known_error": "In our tests of r²SCAN on 200 measured infrared and Raman lines of 41 crystals, half of the frequencies were within 1.6% and nine in ten within 7%, soft ones worst, but no intensity was compared with a measurement."}, "notes": ["By symmetry, the optical modes are 4A, seen in Raman spectra alone; and 5B1 + 6B2 + 6B3, seen in both Raman and infrared spectra.", "The lines are at their harmonic, transverse frequencies. Stability away from Γ wasn't calculated. Only some are described one by one, mostly the strongest. Intensities are areas, averaged over directions and for a mole of the formula as it's written. A relative one has the largest as 100. Brackets give the direction of the field that is absorbed. Only the main shares of the kinetic energy are given. A line with no motion named may still stretch bonds.", "The values leave out spin–orbit coupling.", "The remaining notes are on the crystal's structure and ground state.", "The gap in r²SCAN+rVV10 is typically 20 to 30% too narrow, by our tests."], "caution": "Some of these results are doubtful; see the notes after them.", "structure": {"cell": {"a": 5.931, "b": 6.012, "c": 11.677}, "sites": [["Mg", "4c", 0, 0.25, 0.1169], ["Sn", "4c", 0, 0.25, 0.6236], ["As", "4a", 0.7562, 0, 0.25], ["P", "4b", 0.25, 0.9916, 0]], "relaxed_in": "r²SCAN+rVV10", "starting_structure": "a calculated one from the Open Quantum Materials Database"}, "values": {"infrared_active_lines": 17, "strongest_line_cm-1": 344, "its_intensity_km_per_mol": 337, "total_intensity_km_per_mol": 1305, "highest_polar_longitudinal_frequency_cm-1": 373, "lines": [{"frequency_cm-1": 77, "symmetry": "B2 (∥ b)", "relative_intensity": 0, "raman_active": true, "kinetic_energy": "Sn 54%, As 21%"}, {"frequency_cm-1": 224, "symmetry": "B1 (∥ c)", "relative_intensity": 6, "raman_active": true, "kinetic_energy": "As 53%, P 31%"}, {"frequency_cm-1": 230, "symmetry": "B2 (∥ b)", "relative_intensity": 13, "raman_active": true, "kinetic_energy": "As 41%, Sn 38%, Mg 17%"}, {"frequency_cm-1": 276, "symmetry": "B3 (∥ a)", "relative_intensity": 47, "raman_active": true, "kinetic_energy": "Mg 75%, As 23%"}, {"frequency_cm-1": 289, "symmetry": "B2 (∥ b)", "relative_intensity": 15, "raman_active": true, "kinetic_energy": "Mg 74%, As 24%"}, {"frequency_cm-1": 321, "symmetry": "B3 (∥ a)", "relative_intensity": 19, "raman_active": true, "kinetic_energy": "P 82%", "motion": "stretches Sn–P"}, {"frequency_cm-1": 321, "symmetry": "B1 (∥ c)", "relative_intensity": 90, "raman_active": true, "kinetic_energy": "P 75%, Mg 16%", "motion": "stretches Sn–P"}, {"frequency_cm-1": 331, "symmetry": "B1 (∥ c)", "relative_intensity": 14, "raman_active": true, "kinetic_energy": "P 60%, Mg 33%", "motion": "stretches Mg–P"}, {"frequency_cm-1": 340, "symmetry": "B3 (∥ a)", "relative_intensity": 66, "raman_active": true, "kinetic_energy": "Mg 51%, P 48%", "motion": "stretches Mg–P"}, {"frequency_cm-1": 344, "symmetry": "B2 (∥ b)", "relative_intensity": 100, "raman_active": true, "kinetic_energy": "P 57%, Mg 37%", "motion": "stretches Mg–P"}], "all_absorbing_lines_cm-1": [77, 77, 99, 100, 123, 209, 210, 224, 230, 233, 276, 289, 321, 321, 331, 340, 344], "their_relative_intensities": [0, 0, 3, 0, 2, 5, 2, 6, 13, 6, 47, 15, 19, 90, 14, 66, 100]}, "ground_state": {"method": "r²SCAN+rVV10", "program": "dft", "energy_above_hull_meV_per_atom": 3, "magnetic_order": "none"}, "notes_on_the_results": {"notes": ["The second strongest line, at 321 cm⁻¹, is 90% as strong as the strongest, so a small error could make them change places.", "The Born charges, as means over directions and each element's atoms, are 1.87 for Mg, 2.56 for Sn, −2.04 for As and −2.39 for P."]}, "run_times": {"this_property": ["r²SCAN+rVV10 finite-difference Γ-point phonons with their ground state (8 atoms, 135 k-points): 3.0 min on 16 vCPUs (AMD EPYC).", "r²SCAN DFPT permittivity and Born charges with their ground state (8 atoms, 135 k-points, 896-point k-mesh for the field's response in a reduced basis): 4.6 min on 16 vCPUs (AMD EPYC).", "Together these used 2.0 vCPU-hours."]}}